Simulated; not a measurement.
{"formula": "CrP3O9", "space_group": "Cc", "property": "band gap", "method": {"name": "HSE06, without phonons or spin–orbit coupling", "program": "dft", "known_error": "In our tests on 44 magnetic insulators of 3d metals, HSE06 missed the measured gap, mostly an edge of absorption, by 0.7 eV on average, and was usually too wide."}, "notes": ["Excitations within a partly filled d shell can absorb light far below this gap.", "Coordinates of k are in the reciprocal axes of the conventional cell.", "The remaining notes are on the crystal's structure and ground state.", "r²SCAN+U can choose the wrong magnetic order, or give one to a crystal that really has none."], "caution": "The crystal's structure or ground state is in some doubt; see the notes after the results.", "structure": {"cell": {"a": 13.08, "b": 19.025, "c": 9.369, "beta": 126.97}, "sites": [["Cr", "4a", 0, 0.0794, 0], ["Cr", "4a", 0.0024, 0.4113, 0.0038], ["Cr", "4a", 0.4802, 0.2557, 0.9676], ["P", "4a", 0.1258, 0.1956, 0.3032], ["P", "4a", 0.128, 0.1362, 0.8104], ["P", "4a", 0.1434, 0.4735, 0.8365], ["P", "4a", 0.2245, 0.3537, 0.7101], ["P", "4a", 0.2514, 0.3149, 0.2553], ["P", "4a", 0.266, 0.9814, 0.2751], ["P", "4a", 0.3494, 0.1377, 0.6566], ["P", "4a", 0.3534, 0.1979, 0.1559], ["P", "4a", 0.3663, 0.4684, 0.6804], ["O", "4a", 0.0125, 0.2113, 0.299], ["O", "4a", 0.0252, 0.1098, 0.8206], ["O", "4a", 0.0451, 0.4658, 0.8678], ["O", "4a", 0.088, 0.1694, 0.6402], ["O", "4a", 0.0974, 0.1635, 0.1375], ["O", "4a", 0.1281, 0.3068, 0.5621], ["O", "4a", 0.1268, 0.4677, 0.2195], ["O", "4a", 0.1338, 0.3385, 0.0795], ["O", "4a", 0.1512, 0.4013, 0.7602], ["O", "4a", 0.1546, 0.0188, 0.1193], ["O", "4a", 0.2151, 0.2625, 0.3522], ["O", "4a", 0.2166, 0.1445, 0.4654], ["O", "4a", 0.2171, 0.1898, 0.9687], ["O", "4a", 0.2257, 0.0747, 0.8582], ["O", "4a", 0.2678, 0.4057, 0.6216], ["O", "4a", 0.2816, 0.4767, 0.0234], ["O", "4a", 0.3332, 0.0616, 0.7076], ["O", "4a", 0.3356, 0.2704, 0.2199], ["O", "4a", 0.3375, 0.3224, 0.8779], ["O", "4a", 0.3386, 0.3685, 0.3894], ["O", "4a", 0.3572, 0.1892, 0.7827], ["O", "4a", 0.3676, 0.0222, 0.435], ["O", "4a", 0.3749, 0.1412, 0.2804], ["O", "4a", 0.3999, 0.4976, 0.8514], ["O", "4a", 0.455, 0.2096, 0.1322], ["O", "4a", 0.4567, 0.1388, 0.6421], ["O", "4a", 0.4769, 0.4473, 0.6819]], "relaxed_in": "r²SCAN+U (U = 1 eV on Cr)", "starting_structure": "a measured one from the Crystallography Open Database"}, "values": {"band_gap_eV": 5.21, "gap_type": "direct", "valence_top_at": "zone-boundary point k = (0, 1, 0)", "conduction_bottom_at": "zone-boundary point k = (0, 1, 0)", "least_direct_gap_eV": 5.21, "sizes_of_the_largest_moments_within_atomic_spheres_μB": {"Cr": 2.46}}, "ground_state": {"method": "r²SCAN+U", "program": "dft", "energy_above_hull_meV_per_atom": 0, "band_gap_eV": 3.58, "magnetic_order": "ferromagnetic", "kind_of_order_is_decided_in_this_method": false}, "notes_on_the_results": {"notes": ["Both edges belong to the majority spin.", "The remaining notes are on the crystal's structure and ground state.", "The magnetic order is undecided, since the lowest states are too close to rank with confidence.", "The gap depends on the order: in r²SCAN+U and on the same k-points, another state, with opposed spins and no net moment, has a gap that is 0.13 eV wider."]}, "run_times": {"this_property": ["HSE06 single point with band energies (78 atoms, 6 k-points, bands at 4 k-points, spin-polarised): 2.2 min on 32 vCPUs (AMD EPYC)."]}}